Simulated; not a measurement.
{"formula": "YCo4B4", "space_group": "P4_2/n", "property": "plasma frequency and Fermi velocity", "method": {"name": "r²SCAN", "program": "The DFT code and BoltzTraP2 26.3.1", "known_error": "In our tests on 28 metals, its plasma frequencies missed the measured ones by 13% in the median and were mostly too high, most of all in the magnets Fe and FeSn, at 1.7 and 2.6 times the measured."}, "notes": ["BoltzTraP2 interpolated the bands from 832 irreducible k-points. The sums over the Fermi surface are at 300 K, without spin–orbit coupling, averaged over magnetic domains. The plasma frequency is Drude's, unscreened. All electrons are taken to have one mean free path λ, which isn't calculated. Correlations that make electrons heavier are left out.", "These are the figures of the magnetic order that is given, and can change much with that order."], "caution": "The crystal's structure or ground state is in some doubt; see the notes after the results.", "structure": {"origin_choice": 2, "cell": {"a": 6.905, "c": 3.779}, "sites": [["Y", "2a", 0.25, 0.25, 0.25], ["Co", "8g", 0.1086, 0.6321, 0.1416], ["B", "8g", 0.0486, 0.9123, 0.1453]], "relaxed_in": "r²SCAN", "starting_structure": "a calculated one from the Open Quantum Materials Database"}, "values": {"plasma_frequency_eV": 1.77, "rms_fermi_velocity_1e5_m_per_s": 2.11, "resistivity_times_mean_free_path_1e-16_ohm_m2": 35.6, "lowest_plasma_frequency_eV": 1.15, "highest_plasma_frequency_eV": 2.61, "resistivity_times_mean_free_path_along_best_axis_1e-16_ohm_m2": 17.2, "resistivity_times_mean_free_path_along_worst_axis_1e-16_ohm_m2": 76.8}, "ground_state": {"method": "r²SCAN", "program": "dft", "energy_above_hull_meV_per_atom": 0, "magnetic_order": "antiferromagnetic", "kind_of_order_is_decided_in_this_method": false}, "notes_on_the_results": {"notes": ["The plasma frequency is 1.15 eV in the ab plane and 2.61 along c, with a root mean square of 1.77. On their own k-mesh, these sums have 0.27 states per eV and atom at the Fermi level.", "The resistivity times λ is 76.8 × 10⁻¹⁶ Ω m² in the ab plane and 17.2 along c, with a harmonic mean of 35.6.", "The remaining notes are on the crystal's structure and ground state.", "Learned potentials relaxed some other structures of this formula and put them higher, and DFT didn't calculate them, so one may still be lower.", "The magnetic order is undecided, since the lowest states are too close to rank with confidence. DFT often gives a metal weak moments that the real one lacks, so this one's may not be real."]}, "run_times": {"this_property": ["r²SCAN single point with band energies, 6 runs (18 atoms, 450 k-points, spin-polarised): from 62 s (bands at 117 k-points) to 1.8 min (bands at 312 k-points) on 16 vCPUs (AMD EPYC), summing to 8.9 min.", "BoltzTraP2, band interpolation and Boltzmann transport, 3 runs (18 atoms, 12 bands): from 4 s (117 irreducible k-points) to 7 s (832 irreducible k-points) on 4 vCPUs (Intel Xeon), summing to 15 s.", "Together these used 2.4 vCPU-hours."]}}